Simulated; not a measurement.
{"formula": "Zr4PdAs", "space_group": "P4/mcc", "property": "relaxed structure and formation energy", "method": {"name": "r²SCAN", "program": "dft", "known_error": "On alloys and other crystals with few anions or none in our tests, it missed measured formation enthalpies by 0.05 eV per atom and volumes by 1.5% on average. Its competing phases and elements may have used any of our builds. Put on one zero, their energies agreed within 0.13 meV per atom in nine of ten, but about one magnetic run in fifty ended in another state."}, "notes": ["A learned potential took the relaxation's first steps, and DFT finished it. No distortion of lower symmetry was looked for, except any that an order of spins or orbitals brings, so the crystal may be unstable against one.", "The hull is built from a list of measured and predicted phases of these elements, in the same method. Most of those were relaxed by a learned potential and then loosely by DFT, which in a few left the potential's cell as it was.", "In our tests the cohesive energies of 22 transition metals missed by 0.4 eV per atom on average, and a compound carries its elements' errors in proportion.", "The states at the Fermi level are averaged over about 0.1 eV.", "Our list of phases has no other structure of this formula, so none was compared."], "structure": {"cell": {"a": 6.608, "c": 5.512}, "sites": [["Zr", "8m", 0.1571, 0.3443, 0], ["Pd", "2a", 0, 0, 0.25], ["As", "2c", 0.5, 0.5, 0.25]], "relaxed_in": "r²SCAN", "before_relaxation": {"source": "a calculated one from the Alexandria database", "space_group": "P4/mcc", "cell": {"a": 6.656, "c": 5.491}, "sites": [["Zr", "8m", 0.157, 0.3449, 0], ["Pd", "2a", 0, 0, 0.25], ["As", "2c", 0.5, 0.5, 0.25]]}}, "values": {"formation_energy_eV_per_atom": -0.715, "energy_above_hull_meV_per_atom": 67, "cohesive_energy_eV_per_atom": 5.67, "band_gap_eV": 0.0, "states_at_fermi_level_per_eV_per_atom": 0.83, "unenhanced_sommerfeld_coefficient_mJ_per_K2_per_mol_of_atoms": 1.97, "density_g_per_cm3": 7.54, "volume_Å3_per_atom": 20.06, "magnetic_order": "none", "dimensions_of_bonding": 3, "is_polar": false, "nearest_neighbours_Å": {"As–As": 2.76, "Pd–Pd": 2.76, "Zr–As": 2.84}, "neighbours": {"Zr": "2 As at 2.84 Å, 2 Pd at 2.86 Å and 11 Zr at 2.92 to 3.54 Å", "Pd": "2 Pd at 2.76 Å and 8 Zr at 2.86 Å", "As": "2 As at 2.76 Å and 8 Zr at 2.84 Å"}, "lowest_mixture_of_other_formulas": [{"formula": "Zr3As", "space_group": "P4_2/n", "share_of_atoms": 0.667, "formation_energy_eV_per_atom": -0.834, "structure_is_from": "the Materials Project"}, {"formula": "ZrPd", "space_group": "Cmcm", "share_of_atoms": 0.333, "formation_energy_eV_per_atom": -0.68, "structure_is_from": "the Materials Project"}], "energy_above_that_mixture_meV_per_atom": 67}, "notes_on_the_results": {"notes": ["The formation energy is relative to ω-Zr (lower in r²SCAN than its usual form), fcc Pd (ferromagnetic in r²SCAN, unlike the real metal; the moments lower that metal by about 10 meV per Pd atom) and black As (not its usual form).", "No lower state came from starting with parallel or opposed spins."]}, "run_times": {"relaxation_and_ground_state": ["The learned potential PET-MAD, first guess at the structure, which DFT may not use (12 atoms): 10 s on 4 vCPUs (Intel Xeon).", "r²SCAN single point, 11 runs (12 atoms): from 7 s (128 k-points, light settings) to 56 s (128 k-points, spin-polarised, light settings) on 4 vCPUs, summing to 4.6 min.", "r²SCAN single point (24 atoms, 4×4×4 k-mesh, spin-polarised, light settings): 18 s on 16 vCPUs (AMD EPYC).", "r²SCAN relaxation (12 atoms, 160 k-points, 5 steps): 8 s on 16 vCPUs (AMD EPYC).", "r²SCAN single point with band energies (12 atoms, 180 k-points, bands at 106 k-points): 15 s on 16 vCPUs (Intel Xeon).", "Together these used 30 vCPU-minutes."]}}